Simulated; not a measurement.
{"formula": "Y3ThP4", "space_group": "Cmmm", "property": "optical response and colour of a metal", "method": {"name": "r²SCAN", "program": "dft", "known_error": "In our tests on 21 metals, its reflectance near 633 nm missed the measured one by 4 percentage points in the median, but by 19 to 28 in copper, TiN and AuAl₂, and in an earlier test by 38 in VN."}, "notes": ["The spectrum is that of independent particles, without local fields or spin–orbit coupling. The free electrons' damping isn't calculated, but taken as 0.1 eV. The transitions between bands are smeared by 0.1 eV, and their lifetimes, which would smooth peaks and dips, are left out.", "A reflectance is a flat surface's at normal incidence, and the colour is that of its mirror reflection in daylight. They and ε are means over polarisations. The film is free-standing and has that mean ε, and the sunlight is AM1.5G. The sphere is far smaller than the wavelength, and a value for a range is a mean over photon energy.", "The lowest plasmon is taken as the first energy at which ε₁ rises through zero with an ε₂ under 2, or under 5 if that zero is sharp. The strongest peak of energy loss can lie far higher."], "values": {"unscreened_plasma_energy_of_free_electrons_eV": 3.85, "least_unscreened_plasma_energy_over_polarisations_eV": 3.77, "polarisation_of_plasmon_and_onset": "none, as they are those of the mean ε", "lowest_plasmon_eV": 1.13, "interband_onset_eV": 0.41, "width_of_clear_window_above_plasmon_eV": 0.37, "reflectance_percent": {"450 nm": 35, "550 nm": 33, "633 nm": 33, "650 nm": 32}, "permittivity_at_633_nm": {"ε1": 10, "ε2": 6.7}, "interband_ε2": {"0.5 eV": 2.3, "0.75 eV": 0.68, "1 eV": 0.24, "1.25 eV": 0.16, "1.5 eV": 1.0, "2 eV": 6.8, "3 eV": 9.5, "5 eV": 9.2}, "colour_CIELAB": {"L*": 64, "a*": 0, "b*": -2, "C*": 2}, "sunlight_absorbed_by_an_opaque_piece_percent": 63, "daylight_through_a_10_nm_film_percent": 45, "width_of_hyperbolic_range_eV": 0.0, "absorption_of_a_small_sphere_in_water_um2_per_um3": {"400 to 700 nm": 9.6, "700 to 1350 nm": 11}, "mean_interband_ε2_from_800_to_2500_nm": 0.7}, "structure": {"cell": {"a": 8.099, "b": 11.454, "c": 4.061}, "sites": [["Y", "2a", 0, 0, 0], ["Y", "4f", 0.25, 0.25, 0.5], ["Th", "2b", 0.5, 0, 0], ["P", "4h", 0.2457, 0, 0.5], ["P", "4i", 0, 0.2483, 0]], "relaxed_in": "r²SCAN", "starting_structure": "a calculated one from the Alexandria database"}, "ground_state": {"method": "r²SCAN", "program": "dft", "energy_above_hull_meV_per_atom": 2, "magnetic_order": "none"}, "notes_on_the_results": {"notes": ["The free electrons' plasma energy is 3.85 eV (3.9 along a, 3.8 along b and 3.8 along c). With the transitions between bands, the lowest plasmon lies at 1.13 eV, where the mean ε₁ rises through zero and ε₂, with the free electrons' part, is 1.2. By axis, the lowest plasmons are: 1.13 eV along a, 1.13 eV along b and 1.11 eV along c.", "Up to 8 eV, the mean ε₂ of the transitions between bands has local peaks of 2.4 at 0.6 eV, 10 at 4.0 eV and 8.6 at 6.6 eV. It first reaches 1 at 0.41 eV. It stays under 1 from the plasmon up to 1.50 eV, which is a clear window of 0.37 eV.", "Between 0.5 and 5 eV, a small sphere of it in water absorbs with its most prominent peak at 1.01 eV, where its cross-section for each volume is 62 μm² per μm³ and ε is −3.5 + 1.6i for the polarisation that absorbs most. The sphere's plasmon needs ε₁ near −3.5 and a small ε₂.", "From 6.47 eV to 6.70 eV, ε₁ is negative for one polarisation and positive for another. But to count as hyperbolic it has to be larger in size than ε₂ in both, and no such range is 0.05 eV wide. Within that stretch it comes nearest at 6.62 eV, where ε is −0.42 + 8.8i along a, −0.49 + 8.3i along b and 0.52 + 8.7i along c."]}, "run_times": {"this_property": ["r²SCAN single point with independent-particle optics (8 atoms, 324 k-points, 114 bands, k·p interpolation between the k-points): 2.9 min on 4 vCPUs (Intel Xeon)."]}}